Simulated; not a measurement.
{"formula": "LaY2Mg3Ir2Pd", "space_group": "Amm2", "property": "relaxed structure and formation energy", "method": {"name": "r²SCAN", "program": "our DFT code", "known_error": "On alloys and other crystals with few anions or none in our tests, it missed measured formation enthalpies by 0.05 eV per atom and volumes by 1.5% on average. Its competing phases and elements may have used any of our builds. Put on one zero, their energies agreed within 0.13 meV per atom in nine of ten, but about one magnetic run in fifty ended in another state."}, "notes": ["A learned potential took the relaxation's first steps, and DFT finished it. No distortion of lower symmetry was looked for, except any that an order of spins or orbitals brings, so the crystal may be unstable against one.", "The values with spin–orbit coupling rest on a further run, with no atom moved. All the others leave it out. In our tests on six compounds, our DFT code and VASP differed by 0.01 eV per atom on average in the coupling's effect on the formation energy.", "The hull is built from a list of measured and predicted phases of these elements, in the same method. Most of those were relaxed by a learned potential and then loosely by DFT, which in a few left the potential's cell as it was.", "In our tests the cohesive energies of 22 transition metals missed by 0.4 eV per atom on average, and a compound carries its elements' errors in proportion.", "The states at the Fermi level are averaged over about 0.1 eV.", "A label such as Mg1 counts that element's sites, in the structure's order.", "Our list of phases has no other structure of this formula, so none was compared."], "structure": {"cell": {"a": 4.033, "b": 12.818, "c": 7.462}, "sites": [["La", "2a", 0, 0, 0], ["Y", "4d", 0, 0.2088, 0.3677], ["Mg", "2b", 0.5, 0, 0.3377], ["Mg", "4e", 0.5, 0.1254, 0.6947], ["Ir", "4e", 0.5, 0.1691, 0.074], ["Pd", "2a", 0, 0, 0.5707]], "relaxed_in": "r²SCAN", "before_relaxation": {"source": "a calculated one from the Open Quantum Materials Database", "space_group": "Amm2", "cell": {"a": 4.054, "b": 12.861, "c": 7.468}, "sites": [["La", "2a", 0, 0, 0], ["Y", "4d", 0, 0.208, 0.3707], ["Mg", "2b", 0.5, 0, 0.3362], ["Mg", "4e", 0.5, 0.1259, 0.6986], ["Ir", "4e", 0.5, 0.1686, 0.0769], ["Pd", "2a", 0, 0, 0.5725]]}}, "values": {"formation_energy_eV_per_atom": -0.692, "energy_above_hull_meV_per_atom": 3, "cohesive_energy_eV_per_atom": 4.65, "band_gap_eV": 0.0, "states_at_fermi_level_per_eV_per_atom": 0.58, "unenhanced_sommerfeld_coefficient_mJ_per_K2_per_mol_of_atoms": 1.36, "density_g_per_cm3": 7.58, "volume_Å3_per_atom": 21.43, "magnetic_order": "none", "formation_energy_with_spin_orbit_eV_per_atom": -0.678, "band_gap_with_spin_orbit_eV": 0.0, "states_at_fermi_level_with_spin_orbit_per_eV_per_atom": 0.56, "dimensions_of_bonding": 3, "is_polar": true, "nearest_neighbours_Å": {"Mg–Pd": 2.66, "Mg–Ir": 2.78, "Y–Ir": 2.98, "La–Ir": 3.01}, "neighbours": {"La": "4 Ir at 3.01 Å, 1 Pd at 3.20 Å, 6 Mg (2 at 3.23 and 4 at 3.44 Å) and 4 Y (2 at 3.83 and 2 at 3.86 Å)", "Y": "4 Ir (2 at 2.98 and 2 at 3.02 Å), 1 Pd at 3.07 Å, 6 Mg (2 at 3.20, 2 at 3.34 and 2 at 3.36 Å), 2 La at 3.83 and 3.86 Å and 2 Y at 3.88 Å", "Mg1": "2 Pd at 2.66 Å, 2 Ir at 2.93 Å, 2 Mg at 3.11 Å, 2 La at 3.23 Å and 4 Y at 3.36 Å", "Mg2": "2 Pd at 2.74 Å, 2 Ir at 2.78 and 2.89 Å, 2 Mg at 3.11 and 3.22 Å, 4 Y (2 at 3.20 and 2 at 3.34 Å) and 2 La at 3.44 Å", "Ir": "3 Mg (1 at 2.78, 1 at 2.89 and 1 at 2.93 Å), 4 Y (2 at 2.98 and 2 at 3.02 Å) and 2 La at 3.01 Å", "Pd": "6 Mg (2 at 2.66 and 4 at 2.74 Å), 2 Y at 3.07 Å and 1 La at 3.20 Å"}, "lowest_mixture_of_other_formulas": [{"formula": "Y3Mg3Ir2Pd", "space_group": "P-62m", "share_of_atoms": 0.667, "formation_energy_eV_per_atom": -0.71, "structure_is_from": "OQMD"}, {"formula": "La3Mg3Ir2Pd", "space_group": "P-62m", "share_of_atoms": 0.333, "formation_energy_eV_per_atom": -0.666, "structure_is_from": "OQMD"}], "energy_above_that_mixture_meV_per_atom": 3}, "notes_on_the_results": {"notes": ["The formation energy is relative to double hcp La, hcp Y (ferromagnetic in r²SCAN, unlike the real metal; the moments lower that metal by about 40 meV per Y atom), hcp Mg, fcc Ir and fcc Pd (ferromagnetic in r²SCAN, unlike the real metal; the moments lower that metal by about 10 meV per Pd atom).", "No lower state came from starting with parallel spins."]}, "run_times": {"relaxation_and_ground_state": ["The learned potential PET-MAD, first guess at the structure, which DFT may not use (9 atoms): 18 s on 4 vCPUs (Intel Xeon).", "Our DFT code, r²SCAN single point, 5 runs (9 atoms): from 14 s (168 k-points, light settings) to 36 s (480 k-points) on 4 vCPUs (AMD EPYC), summing to 2.1 min.", "Our DFT code, r²SCAN relaxation (9 atoms, 180 k-points, 5 steps): 12 s on 16 vCPUs (AMD EPYC).", "Our DFT code, r²SCAN single point with band energies (9 atoms, 224 k-points, bands at 205 k-points): 14 s on 16 vCPUs (AMD EPYC).", "Our DFT code, r²SCAN single point with density of states (9 atoms, 96 k-points, 768-point k-mesh for the density of states): 14 s on 16 vCPUs (AMD EPYC).", "Our DFT code, r²SCAN+SOC single point with density of states (9 atoms, 96 k-points, 768-point k-mesh for the density of states): 31 s on 16 vCPUs (AMD EPYC).", "Together these used 28 vCPU-minutes."]}}